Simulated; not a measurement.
{"series": "Br on P's site in different crystals", "what_changes": "the host, in order of its band gap", "about": "These values are gathered from the members' own records, and the series may have further members that aren't given here. A pair of members is compared in the methods that have both. The methods disagree on it if two put it in opposite orders, each by more than any stated margin, and it's otherwise too close to tell if one is within that margin. Signs are counted likewise. A percentage is null where the mean size is within the margin. Agreement between methods doesn't show that they're right.", "quantities": [{"quantity": "the donor level, at which it stops being positive, in eV below the conduction-band bottom", "methods_and_checks": ["Each member is one guest atom in a supercell at one k-point, corrected for the cell's size, and usually by a larger cell in r²SCAN, which in narrow gaps has four. With VASP its structures were searched for in PBEsol and relaxed in r²SCAN, with rVV10 where that is named. The hybrids HSE06 and DD-RSH-CAM, in our DFT code, start mainly from those and from each other's, and r²SCAN's levels are set against HSE06's band edges, so the three aren't independent. Spin–orbit coupling is left out. Where an element has several sites, members may be on different ones. A value that isn't settled is left out, and the members' own records have further doubts. On 104 measured levels r²SCAN was 14% of the gap off on average, which passed our mark. It missed on 3d metals on a site and in Ge. On 105 measured levels HSE06 was 13% of the gap off on average, which passed our mark. It missed on 3d metals on a site, on interstitials and in Ge. On 98 measured levels DD-RSH-CAM was 16% of the gap off on average, which passed our mark. It missed on 3d metals on a site, on interstitials, in Ge, on single acceptors, on interstitial hydrogen and on 3d metals. The tests of the method as it's run here weren't blind: the calculation, and our rules for which values count, were refined after results on those cases had been seen, though nothing was fitted to them. In earlier blind tests against measurement, all three passed our mark on hydrogen and missed it on single donors, and r²SCAN passed it on 3d metals and missed it on single acceptors. A level in the gap is never negative, so the tally of signs says nothing here."], "members": [{"member": "In4AsP3 (P-43m)", "note": "A hydrogen-like model gives it in each method.", "r²SCAN+rVV10": 0.01, "HSE06": 0.0, "DD-RSH-CAM": 0.0}, {"member": "BP (F-43m)", "r²SCAN": 0.47, "HSE06": 0.5, "DD-RSH-CAM": 0.53}, {"member": "GaP (F-43m)", "r²SCAN": 0.36, "HSE06": 0.3, "DD-RSH-CAM": 0.32}, {"member": "Ga3AlP4 (P-43m)", "note": "A spread carrier makes it less sure in HSE06. It isn't settled in DD-RSH-CAM.", "r²SCAN": 0.28, "HSE06": 0.37}, {"member": "InAlP2 (P-4m2)", "note": "It is (+2/0) in each method.", "r²SCAN": 0.72, "HSE06": 0.72, "DD-RSH-CAM": 0.78}, {"member": "AlP (F-43m)", "note": "A spread carrier makes it less sure in HSE06. It isn't settled in DD-RSH-CAM.", "r²SCAN": 0.17, "HSE06": 0.11}, {"member": "GaAl3P4 (P-43m)", "note": "A spread carrier makes it less sure in HSE06. It isn't settled in r²SCAN and DD-RSH-CAM.", "HSE06": 0.45}, {"member": "InAl3P4 (P-43m)", "note": "It is (+2/0) in r²SCAN. A spread carrier makes it less sure in HSE06. It isn't settled in DD-RSH-CAM.", "r²SCAN": 0.43, "HSE06": 0.42}], "agreement": {"margin": 0.05, "all methods": {"on_each_member's_sign": {"agree": 6, "disagree": 0, "too_close_to_tell": 1}, "on_each_pair's_order": {"agree": 15, "disagree": 1, "too_close_to_tell": 2}}, "r²SCAN against HSE06": {"on_each_member's_sign": {"agree": 6, "disagree": 0}, "on_each_pair's_order": {"agree": 12, "disagree": 1, "too_close_to_tell": 2}, "mean_difference": 0.00167, "mean_absolute_difference_as_percent_of_the_mean_size": 10.3, "mean_absolute_difference_in_changes_between_members_as_percent_of_their_mean_size": 27.8}, "DD-RSH-CAM against HSE06": {"on_each_member's_sign": {"agree": 3, "disagree": 0, "too_close_to_tell": 1}, "on_each_pair's_order": {"agree": 6, "disagree": 0}, "mean_difference": 0.0275, "mean_absolute_difference_as_percent_of_the_mean_size": 7.2, "mean_absolute_difference_in_changes_between_members_as_percent_of_their_mean_size": 8.1}}}, {"quantity": "formation energy from the elements at 0 K, with the Fermi level in mid-gap, in eV", "methods_and_checks": ["The guest comes from its element at 0 K, and any atom that it replaces returns to its own, so no compound limits their chemical potentials. The Fermi level is in the middle of HSE06's gap, and each method has its own lowest charge there. The elements have r²SCAN's structures and magnetic orders in each method, but for weak moments and moves worth under 0.05 eV, and any change that r²SCAN found in a larger supercell is added in each. Unless it's noted otherwise, the r²SCAN and rev-vdW-DF2 values are VASP's, shifted by our DFT code's difference from it on single points in r²SCAN. The HSE06 value comes from the same code and supercells as its levels, with no dispersion forces. The rev-vdW-DF2 value comes from single points in VASP on r²SCAN's structures and spins, at each charge within 0.5 eV of the lowest in r²SCAN. HSE06's and rev-vdW-DF2's formation energies haven't been checked against measurements."], "members": [{"member": "In4AsP3 (P-43m)", "r²SCAN+rVV10": -0.04, "HSE06": -0.05, "rev-vdW-DF2": 0.06}, {"member": "BP (F-43m)", "r²SCAN": 5.37, "HSE06": 5.55, "rev-vdW-DF2": 5.24}, {"member": "GaP (F-43m)", "r²SCAN": 1.83, "HSE06": 1.79, "rev-vdW-DF2": 1.85}, {"member": "Ga3AlP4 (P-43m)", "r²SCAN": 1.61, "HSE06": 1.57, "rev-vdW-DF2": 1.63}, {"member": "InAlP2 (P-4m2)", "r²SCAN": 1.14, "HSE06": 1.15, "rev-vdW-DF2": 1.22}, {"member": "AlP (F-43m)", "r²SCAN": 1.11, "HSE06": 1.13, "rev-vdW-DF2": 1.13}, {"member": "GaAl3P4 (P-43m)", "HSE06": 1.27}, {"member": "InAl3P4 (P-43m)", "r²SCAN": 1.18, "HSE06": 1.19, "rev-vdW-DF2": 1.22}], "agreement": {"margin": 0.1, "all methods": {"on_each_member's_sign": {"agree": 6, "disagree": 0, "too_close_to_tell": 1}, "on_each_pair's_order": {"agree": 18, "disagree": 0, "too_close_to_tell": 3}}, "rev-vdW-DF2 against HSE06": {"on_each_member's_sign": {"agree": 6, "disagree": 0, "too_close_to_tell": 1}, "on_each_pair's_order": {"agree": 18, "disagree": 0, "too_close_to_tell": 3}, "mean_difference": 0.00286, "mean_absolute_difference_as_percent_of_the_mean_size": 5.1, "mean_absolute_difference_in_changes_between_members_as_percent_of_their_mean_size": 7.7}, "r²SCAN against HSE06": {"on_each_member's_sign": {"agree": 6, "disagree": 0}, "on_each_pair's_order": {"agree": 12, "disagree": 0, "too_close_to_tell": 3}, "mean_difference": -0.0233, "mean_absolute_difference_as_percent_of_the_mean_size": 2.4, "mean_absolute_difference_in_changes_between_members_as_percent_of_their_mean_size": 5.2}}}]}